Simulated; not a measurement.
{"formula": "RhPd2Ag", "space_group": "R-3m", "property": "orbital make-up of the electronic states", "method": {"name": "r²SCAN, with Löwdin's projections of the states", "program": "our DFT code", "known_error": "In our tests on 61 crystals, our DFT code and VASP agreed within 0.05 eV on a centre and 1 point on a share nine times in ten, but another choice of orbitals often changes a share by 10 to 60% of itself, and typically moves a centre by 0.1 eV, or by 0.3 for an early metal's d and 0.7 for a metal's p."}, "notes": ["Our DFT code projects the states on free atoms' orbitals, made orthogonal by Löwdin's method, and our own script averages over energy, so counts and shares are approximate.", "A shell's centre is the mean energy of the middle 80% of its filled states, over all its element's atoms, and its marks are the means around their 10% and 90% points. Its count includes its share of the bonds, so a formally empty shell has one too.", "Energies are from the Fermi level, and states are counted down to −12 eV. A shell may have gaps between its marks, so its centre is a mean and needn't be a level. Weight in a distant band can pull a mark far out, and the centre too.", "Densities of states are of both spins, and are converged to about 5%, except beside narrow peaks and in dips. Those at the Fermi level are averaged over about 0.1 eV, so beside a steep edge they take in its tail.", "The rest of the states lies in shells that aren't named, such as most elements' outer s, or in no orbital, as between the atoms. Most metals' empty p shells aren't projected on, so their neighbours' counts and shares take in part of that weight.", "The remaining notes are on the crystal's structure and ground state.", "r²SCAN can give a metal moments that are too large, or that the real one lacks, and can choose the wrong order."], "caution": "The crystal's structure or ground state is in some doubt; see the notes after the results.", "structure": {"cell": {"a": 2.777, "c": 27.367}, "sites": [["Rh", "3a", 0, 0, 0], ["Pd", "6c", 0, 0, 0.2526], ["Ag", "3b", 0, 0, 0.5]], "relaxed_in": "r²SCAN", "starting_structure": "a calculated one from the Alexandria database"}, "values": {"filled_shells": {"Rh 4d": {"electrons_per_atom": 8.1, "centre_eV": -2.53, "lower_mark_eV": -4.8, "upper_mark_eV": -0.4}, "Pd 4d": {"electrons_per_atom": 9.3, "centre_eV": -2.61, "lower_mark_eV": -4.8, "upper_mark_eV": -0.7}, "Ag 4d": {"electrons_per_atom": 9.8, "centre_eV": -4.54, "lower_mark_eV": -5.9, "upper_mark_eV": -2.6}}, "states_at_the_fermi_level_per_eV_per_atom": 0.98, "mean_states_per_eV_per_atom_in_ranges_from_the_fermi_level": {"−1.5 to 0 eV": 1.33, "−0.3 to 0 eV": 1.24, "0 to 0.3 eV": 0.7, "0 to 1.5 eV": 0.52}, "shares_at_the_fermi_level_percent": {"Pd 4d": 45, "Rh 4d": 43, "Ag 4d": 2, "the rest": 10}, "states_at_the_fermi_level_per_eV_per_atom_of_its_element": {"Rh 4d": 1.68, "Pd 4d": 0.89, "Ag 4d": 0.081}}, "ground_state": {"method": "r²SCAN", "program": "our DFT code", "energy_above_hull_meV_per_atom": 78, "magnetic_order": "ferromagnetic"}, "notes_on_the_results": {"notes": ["Within 1.5 eV of the Fermi level the density of states, per eV and atom and averaged over about 0.1 eV, is highest (1.53) at −1.40 eV. Within 1.5 eV of the Fermi level it is lowest (0.27) at the upper end of that range.", "The remaining notes are on the crystal's structure and ground state.", "The ground state leaves out spin–orbit coupling, which is strong on Rh, and can change or remove the moments, and with them the order and any gap."]}, "run_times": {"this_property": ["Our DFT code, r²SCAN single point with density of states (4 atoms, 15×15×15 k-mesh, 27×27×27 k-mesh for the density of states, spin-polarised): 2.3 min on 16 vCPUs (Intel Xeon)."]}}